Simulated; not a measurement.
{"fragment": "cyclo[C(C(CH3)2)CHCHC(CH3)CHCH]", "formula": "C10H13", "face": "Ru(10-11)", "about": "Part of a network of reactions for the thermal atomic layer deposition of Ru on itself. The slab was cut from the crystal at rev-vdW-DF2's lattice (a = 2.711, c = 4.276 Å), and is 6.5 Å thick, with its lowest 50% of atoms held. In rev-vdW-DF2 its surface energy is 10% above that of the lowest face that was tried, (0001). In rev-vdW-DF2's tests of this slab with Cl, CO and an adatom, a finer k-mesh than the energies' moved an energy of adsorption by up to 0.02 eV (1.0%), a wider cell (where the site was the same) by 0.008 eV (0.4%), and more held layers by 0.09 eV (4.8%), where the percentages are of those energies' mean size.", "method": "Plane-wave PAW DFT. rev-vdW-DF2 made the structures and vibrations, from starts that learned potentials proposed, and r²SCAN+rVV10, optB88-vdW and RPBE are single points on those structures. optB88-vdW is close kin to rev-vdW-DF2, so their agreement shows little, and RPBE has no dispersion, so it binds large fragments too weakly. A star marks what is adsorbed. Each fragment is alone in its cell on a clean face, where a film that grows is crowded and rough. Energies are electronic, with no zero-point energy unless they say so. The slab is Ru96, with its lowest 48 atoms held, in a cell of 1.59 nm² by 22.5 Å, with a dipole correction. Its k-mesh is 2×2 shifted for structures and 2×2 shifted for energies, which are extrapolated from a Gaussian smearing of 0.2 eV. Each energy had a search for lower electronic states. rev-vdW-DF2's also tested for a magnet, and the other methods have spin only where it found one. Free molecules and solids were relaxed in rev-vdW-DF2 too, in cells and meshes of their own, and each method has one cutoff for them and the slab. Atoms count as bonded within 1.22 times the sum of their covalent radii plus 0.1 Å, and hollows of different stacking aren't told apart. Wavenumbers are with the slab held still, so by the reduced mass the stretch of a bond to one of its atoms is too low, by up to about half where that atom is much the lighter.", "search": "The learned potential PET-MAD relaxed 112 starts, which were made by docking it at random sites. It then tried 96 changes to the lowest. Another learned potential relaxed 144 more starts. DFT relaxed 4 of the proposed structures.", "known_errors": ["Against 9 binding energies of H, O and small molecules on Ru, Rh and Ir, derived from measurements, the mean absolute error was 0.33 eV (29% of the mean size) in rev-vdW-DF2, 0.49 (43%) in r²SCAN+rVV10, 0.33 (29%) in optB88-vdW and 0.29 (25%) in RPBE. In rev-vdW-DF2, all of them were too strong. RPBE's error is mostly that of NH₃ and two alkanes, which it binds too weakly or not at all. In rev-vdW-DF2, 7 differences between them of over 0.2 eV (0.61 on average) were 25% off, and 100% had the right sign. So rev-vdW-DF2 missed our pass mark (0.2 eV and 25%, with differences under 50% off and 85% right in sign). Trends between faces are barely tested. No measured case had a halogen, a precursor or a large ligand, or was on Mo or a compound.", "A random 75 early fragments were searched again, about three times as hard and from another seed. In rev-vdW-DF2 that found a state over 0.1 eV lower (3% of a mean formation energy) in 6 of them, by at most 0.8 eV. The larger ones among them had had about 50 to 65 starts on PET-MAD, where later ones have 112."], "first_starts_that_became_something_else_on_PET-MAD": {"cyclo[C(C(CH3)2)CHCC(CH3)CHCH]* + H*": 11, "cyclo[C(C(CH3)2)CCHC(CH3)CHCH]* + H*": 10}, "formation_energy_eV": {"reaction": "10 CH4(g) → cyclo[C(C(CH3)2)CHCHC(CH3)CHCH]* + 13.5 H2(g)", "rev-vdW-DF2": 5.75, "r²SCAN+rVV10": 6.56, "optB88-vdW": 5.83, "RPBE": 9.68, "range": "3.93 eV, 57% of their mean size (0.81 eV without RPBE)", "signs": "agree"}, "in_rev-vdW-DF2": {"bonded": "C to 1 Ru (×6)", "bonds_to_the_slab_Å": {"C5–Ru(s)": [2.42], "C6–Ru(s)": [2.23], "C8–Ru(s)": [2.16], "C11–Ru(s)": [2.16], "C20–Ru(s)": [2.18], "C22–Ru(s)": [2.18]}, "own_bonds_Å": {"C1–C5": 1.51, "C5–C6": 1.44, "C6–C8": 1.47, "C8–C10": 1.46, "C10–C11": 1.47, "C11–C12": 1.52, "C11–C16": 1.52, "C10–C20": 1.45, "C5–C22": 1.45, "C20–C22": 1.47}, "bader_charge_e": -0.51, "bader_charges_e": {"C1": 0.03, "C5": -0.09, "C6": -0.12, "C8": -0.12, "C10": -0.07, "C11": -0.1, "C12": 0.02, "C16": 0.02, "C20": -0.12, "C22": -0.13}, "work_function_eV": {"clean": 5.2, "with_it": 4.35}, "d_band_centre_of_the_bonded_atoms_when_clean_eV": -1.37, "largest_move_of_a_slab_atom_Å": 0.12, "wavenumbers_cm-1": "43 70 76 166 186 192 197 211 247 275 298 332 345 382 384 430 432 468 478 538 566 628 648 729 758 793 831 845 853 908 939 948 966 996 1017 1034 1047 1120 1136 1139 1237 1254 1273 1305 1339 1356 1356 1370 1383 1392 1406 1407 1418 1428 1428 1431 2727 2841 2883 2894 2904 2982 2999 3006 3016 3016 3022 3053 3055", "poses_and_their_eV_above_it_on_the_structures_mesh": [["C to 1 Ru (×6)", 0.0], ["C to 1 Ru (×6)", 0.02], ["C to 1 Ru (×6); C to 2 Ru", 0.09], ["C to 1 Ru (×5); C to 2 Ru (×2)", 0.11]], "structure_Å": "C1 0.00 0.00 3.01; H2 -1.02 -0.38 2.86; H3 0.00 1.07 2.76; H4 0.25 -0.11 4.08; C5 1.01 -0.77 2.18; C6 0.86 -2.19 2.05; H7 -0.02 -2.64 2.52; C8 2.02 -3.07 1.92; H9 1.88 -4.07 2.35; C10 3.37 -2.53 1.98; C11 4.52 -3.40 2.20; C12 5.77 -2.74 2.77; H13 6.61 -3.45 2.78; H14 5.61 -2.38 3.81; H15 6.12 -1.84 2.21; C16 4.27 -4.74 2.88; H17 3.47 -5.34 2.39; H18 5.18 -5.36 2.85; H19 3.97 -4.60 3.93; C20 3.52 -1.08 1.92; H21 4.43 -0.66 2.35; C22 2.34 -0.20 2.04; H23 2.52 0.74 2.56; Ru(s) -0.01 -1.51 0.11; Ru(s) 2.02 -3.23 -0.24; Ru(s) 4.70 -3.65 0.06; Ru(s) 3.78 -1.09 -0.24; Ru(s) 1.74 0.59 0.10"}, "run_times": ["a search for a fragment's poses with the learned potential PET-MAD (119 atoms): 775 s on 16 vCPUs (AMD EPYC).", "relaxations with a learned potential, and not DFT (119 atoms): 23 s on one shared H100.", "rev-vdW-DF2 relaxation of a slab, 5 runs (96 to 119 atoms): 107 to 1,970 s each on 16 vCPUs (Intel Xeon).", "rev-vdW-DF2 single point on a slab, with a search for lower electronic states, 3 runs (96 to 119 atoms): 80 to 923 s each on 16 vCPUs (AMD EPYC, Intel Xeon).", "r²SCAN+rVV10 single point on a slab, with a search for lower electronic states, 2 runs (96 to 119 atoms): 357 to 408 s each on 16 vCPUs (Intel Xeon).", "optB88-vdW single point on a slab, with a search for lower electronic states, 2 runs (96 to 119 atoms): 49 to 77 s each on 16 vCPUs (AMD EPYC).", "RPBE single point on a slab, with a search for lower electronic states, 2 runs (96 to 119 atoms): 49 to 84 s each on 16 vCPUs (AMD EPYC, Intel Xeon).", "rev-vdW-DF2 force constants of an adsorbate by finite differences in the DFT code, 4 runs (119 atoms): 1,231 to 2,108 s each on 16 vCPUs (AMD EPYC, Intel Xeon)."]}